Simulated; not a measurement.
{"material": "amorphous SiO₂/largely crystalline HfO₂ with an oxide layer of 75% Sn and 25% Tc", "family": "dipole layers between amorphous silica and largely crystalline hafnia", "design": {"dopant": "Tc", "codopant": "Sn", "share": 75}, "added_cations_1e14_per_cm2": {"Sn": 5.44, "Tc": 1.81}, "method": "Learned potentials made this structure. NEP89 quenched the two films, and PET-MAD relaxed them, and then, with every mass set to 25 u, melted the middle of the stack at 5000 K, held it at 3200 K for 4.5 ps, cooled it to 1400 K in 9 ps and then to 100 K, and relaxed it. r²SCAN at 500 eV (PAW, Γ point, dipole correction) then relaxed it for up to 12 steps, towards 0.12 eV/Å. Atoms tagged 0 stayed where the potentials put them, and those tagged 2 moved as one body. The undoped stacks' and crystalline oxides' values were calculated beforehand in the DFT code, with the same PAW files. A threshold shift is the vacuum step of a blank, which is the same stack with a layer of HfO₂, less this stack's. In trials with Tc alone, no chain of bonds joined the silica to the hafnia in 8 of 11 cells. The shift of such a cell is that of two separate faces with the oxide between them, and not of a bonded gate stack.", "check_against_measurements": "This method missed its check: for six elements, differences between mean shifts were 0.32 V off, where 0.25 was allowed and predicting no change gives 0.44. That supports a large change's direction, and not its size. The other quantities are unchecked. No measured shift was compared for Sn. No measured shift was compared for Tc.", "limits": "There is no silicon channel, gate metal or fixed charge, and the layer was put at the interface by hand. The potentials have no explicit long-range electrostatics. PET-MAD's energies favour large dipoles more than r²SCAN's do, so it probably exaggerates differences between layers. The slab's free faces can set its gap. The melt's height is fixed by an assumed volume for each oxide, which the added thickness mostly repeats.", "note": "This is one small glass. Its step scatters from glass to glass by 0.6 to 1.2 V, depending on the layer, so only the mean of many is a prediction. A state's shares are as the DFT code divides it among the atoms, and another division would give other shares.", "zero_of_the_shifts": "The blank only adds HfO₂ to HfO₂, which should shift nothing, yet its vacuum step lies 0.26 ± 0.05 V from that of the stack with no layer, for an unknown cause. So the zero of these shifts is unsure by about that much, and those from the blank were mostly more negative than the measured ones.", "threshold_shift_of_all_cells_V": {"mean": 0.016, "standard_error": 0.079, "cells": 110, "mean_from_the_stack_with_no_layer": 0.303}, "r2SCAN": {"vacuum_step_hafnia_less_silica_eV": -2.241, "slab_gap_eV": 1.109, "highest_filled_state_shares": {"Si": 0.02, "O": 0.96, "Hf": 0.0, "Sn": 0.02, "Tc": 0.0}, "lowest_empty_state_shares": {"Si": 0.01, "O": 0.5, "Hf": 0.01, "Sn": 0.01, "Tc": 0.46}, "threshold_shift_V": 0.099, "largest_force_left_eV_per_angstrom": 0.618, "dopants": {"Sn": {"effective_coordination_number": 4.93, "oxygen_bond_angstrom": 2.049, "share_of_its_oxygens_on_Si": 0.42, "share_of_its_oxygens_on_Hf": 0.5}, "Tc": {"effective_coordination_number": 3.88, "oxygen_bond_angstrom": 1.712, "share_of_its_oxygens_on_Si": 0.25, "share_of_its_oxygens_on_Hf": 0.25}}, "Si_O_Si_bridges": 41, "oxygens_on_one_Si": 14, "O_O_bonds": 0}, "structure_from_the_learned_potentials": {"cell_angstrom": [10.5, 10.5, 30.0], "elements": "Si Si O O O Si O Si Si O O Si O O Si O O O O O O Si O O Si Si Si Si O O O Si O O O O Si O Si O O O O O Si O O O Si O O Si O Si O O Si O O O Si O Si O O O O O Si O Si O Hf O Hf O O O O O O O O O Hf Hf Hf Hf O O O O O O O Hf Hf Hf O O O O O Hf Hf O O O O Hf O Hf O O O Hf O Hf Hf O Hf O O Hf O O O O Hf Hf Hf O Hf O O O O O Hf O Hf O O O O Sn Tc O O O O O O Sn O O Sn O O O Tc Sn O O Sn O O O Sn O O", "tags": "110100111011100001001011010000100110001000000011011111000101111100111011111111111121212121222112112221222221222212122122121212212121112121111222111111111111111111111111111", "positions_angstrom": [[0.04, 7.883, 13.521], [5.68, 7.524, 9.414], [6.332, 1.3, 5.092], [5.275, 3.861, 10.287], [5.314, 8.679, 8.3], [4.929, 1.329, 5.946], [4.146, 10.454, 9.823], [9.736, 3.668, 9.718], [4.196, 9.559, 16.737], [9.841, 3.925, 6.82], [6.553, 3.229, 12.498], [0.886, 0.177, 13.921], [3.324, 2.279, 9.558], [1.359, 10.039, 5.339], [8.41, 9.022, 7.286], [3.289, 8.158, 5.519], [5.456, 6.79, 6.316], [10.115, 5.157, 10.295], [3.045, 9.826, 7.532], [9.927, 9.384, 6.858], [4.292, 6.916, 9.98], [8.284, 3.799, 7.281], [6.317, 1.344, 10.627], [4.32, 9.463, 15.163], [10.483, 0.13, 5.984], [0.158, 6.643, 10.757], [7.74, 1.018, 5.867], [6.879, 6.454, 7.01], [4.402, 2.863, 6.026], [0.426, 1.409, 6.854], [10.211, 10.436, 10.167], [3.821, 6.833, 6.298], [3.861, 0.31, 5.256], [8.05, 1.727, 14.097], [3.991, 10.274, 12.061], [8.003, 7.577, 6.682], [0.567, 2.962, 7.246], [3.082, 6.84, 7.777], [0.178, 1.146, 11.144], [7.867, 2.301, 6.853], [8.279, 9.181, 8.878], [9.19, 0.723, 5.113], [6.716, 6.516, 8.629], [3.444, 5.372, 5.672], [4.472, 10.071, 8.305], [1.948, 3.514, 6.671], [7.738, 10.234, 15.908], [1.79, 1.096, 11.113], [2.856, 9.693, 5.902], [1.106, 9.103, 13.506], [9.781, 2.516, 10.889], [2.883, 6.41, 9.366], [6.33, 8.215, 10.702], [6.76, 2.717, 14.035], [8.104, 3.951, 8.873], [0.556, 2.949, 8.864], [3.469, 4.04, 6.622], [5.357, 2.034, 14.571], [7.447, 10.14, 6.648], [2.303, 0.879, 14.186], [5.664, 2.663, 11.307], [4.192, 2.147, 11.899], [3.808, 3.807, 9.584], [4.009, 0.766, 16.963], [3.98, 4.497, 8.127], [5.157, 0.792, 7.48], [2.714, 4.918, 10.075], [8.127, 9.921, 11.527], [3.383, 1.117, 10.818], [7.414, 4.981, 6.585], [9.035, 9.321, 10.303], [9.579, 7.814, 10.515], [4.17, 6.344, 20.803], [0.918, 9.931, 19.915], [5.744, 9.094, 19.718], [5.821, 2.573, 21.275], [0.584, 7.468, 19.259], [9.039, 8.449, 13.657], [9.267, 5.187, 20.742], [4.224, 7.643, 19.325], [6.032, 5.295, 20.729], [9.32, 7.72, 21.219], [2.36, 9.478, 24.899], [1.998, 6.022, 17.01], [2.358, 2.793, 23.374], [0.421, 1.225, 20.682], [5.858, 8.042, 23.379], [0.546, 6.165, 20.77], [4.109, 6.639, 22.893], [9.906, 1.469, 18.848], [9.36, 9.474, 24.904], [7.608, 9.161, 23.086], [2.358, 1.417, 24.846], [9.385, 2.57, 21.124], [2.419, 7.732, 21.222], [4.111, 0.128, 24.471], [2.547, 3.783, 19.657], [5.878, 3.867, 19.194], [2.359, 6.668, 24.849], [0.609, 9.161, 23.083], [0.612, 6.64, 22.892], [1.895, 1.689, 18.998], [0.608, 3.911, 23.081], [5.859, 2.794, 23.374], [7.61, 0.127, 24.472], [2.356, 4.226, 24.9], [7.607, 6.641, 22.893], [8.846, 2.898, 17.046], [4.108, 1.39, 22.89], [7.609, 5.377, 24.472], [0.611, 1.389, 22.888], [9.359, 2.793, 23.373], [0.661, 4.313, 19.296], [5.86, 4.222, 24.903], [5.871, 0.043, 21.142], [4.108, 5.377, 24.474], [7.61, 1.389, 22.889], [7.531, 4.791, 16.588], [0.61, 5.377, 24.471], [9.359, 6.664, 24.846], [9.453, 9.097, 19.683], [4.109, 3.912, 23.085], [4.053, 4.984, 19.275], [9.359, 8.043, 23.378], [7.772, 4.908, 18.723], [4.112, 9.164, 23.082], [9.359, 1.413, 24.842], [9.799, 5.328, 16.89], [2.36, 8.044, 23.376], [2.372, 8.623, 19.326], [0.61, 0.128, 24.47], [9.327, 0.008, 21.156], [4.264, 1.278, 20.836], [5.928, 7.778, 21.255], [5.858, 9.471, 24.908], [2.352, 2.36, 21.226], [9.36, 4.224, 24.901], [2.35, 5.19, 21.096], [7.588, 1.143, 20.781], [4.26, 2.457, 19.197], [9.199, 3.529, 19.15], [5.86, 1.412, 24.841], [7.61, 3.912, 23.084], [5.856, 6.663, 24.848], [7.394, 2.467, 19.319], [7.674, 6.417, 20.713], [2.612, 1.79, 17.41], [1.204, 1.369, 16.572], [2.796, 3.458, 17.194], [5.596, 9.153, 17.533], [7.552, 10.161, 19.35], [7.193, 4.043, 14.827], [6.277, 10.136, 13.355], [6.014, 10.015, 11.381], [5.833, 4.136, 17.266], [9.428, 9.395, 17.628], [7.601, 8.55, 17.056], [10.172, 0.214, 15.066], [0.366, 7.095, 14.952], [10.394, 0.769, 12.721], [0.723, 5.673, 15.981], [8.271, 10.3, 13.812], [1.113, 4.349, 15.036], [0.357, 6.752, 12.39], [4.312, 0.501, 13.892], [7.444, 6.788, 16.296], [7.612, 7.771, 19.116], [3.815, 10.116, 19.781], [9.296, 0.908, 16.849], [2.85, 8.992, 17.389], [1.496, 7.072, 9.926]]}, "structure_after_r2SCAN": {"cell_angstrom": [10.5, 10.5, 30.0], "elements": "Si Si O O O Si O Si Si O O Si O O Si O O O O O O Si O O Si Si Si Si O O O Si O O O O Si O Si O O O O O Si O O O Si O O Si O Si O O Si O O O Si O Si O O O O O Si O Si O Hf O Hf O O O O O O O O O Hf Hf Hf Hf O O O O O O O Hf Hf Hf O O O O O Hf Hf O O O O Hf O Hf O O O Hf O Hf Hf O Hf O O Hf O O O O Hf Hf Hf O Hf O O O O O Hf O Hf O O O O Sn Tc O O O O O O Sn O O Sn O O O Tc Sn O O Sn O O O Sn O O", "tags": "110100111011100001001011010000100110001000000011011111000101111100111011111111111121212121222112112221222221222212122122121212212121112121111222111111111111111111111111111", "positions_angstrom": [[0.11, 7.655, 13.586], [5.685, 7.519, 9.404], [6.332, 1.3, 5.092], [5.262, 3.716, 10.337], [5.314, 8.679, 8.3], [4.929, 1.329, 5.946], [4.09, 10.473, 9.823], [9.729, 3.623, 9.72], [4.199, 8.755, 16.743], [9.841, 3.925, 6.82], [6.279, 3.096, 12.696], [0.911, 0.009, 13.976], [3.244, 2.334, 9.388], [1.359, 10.039, 5.339], [8.41, 9.022, 7.286], [3.289, 8.158, 5.519], [5.456, 6.79, 6.316], [10.122, 5.103, 10.289], [3.045, 9.826, 7.532], [9.927, 9.384, 6.858], [4.295, 6.93, 9.982], [8.284, 3.799, 7.281], [6.355, 1.209, 10.836], [4.24, 8.823, 15.168], [10.483, 0.13, 5.984], [0.165, 6.58, 10.742], [7.74, 1.018, 5.867], [6.879, 6.454, 7.01], [4.402, 2.863, 6.026], [0.426, 1.409, 6.854], [10.146, 10.381, 10.221], [3.821, 6.833, 6.298], [3.861, 0.31, 5.256], [7.957, 1.378, 13.88], [4.077, 9.917, 12.175], [8.003, 7.577, 6.682], [0.567, 2.962, 7.246], [3.082, 6.84, 7.777], [0.145, 1.086, 11.176], [7.867, 2.301, 6.853], [8.279, 9.181, 8.878], [9.19, 0.723, 5.113], [6.716, 6.516, 8.629], [3.444, 5.372, 5.672], [4.472, 10.071, 8.305], [1.948, 3.514, 6.671], [7.776, 9.839, 15.988], [1.74, 1.033, 10.989], [2.856, 9.693, 5.902], [1.096, 8.929, 13.571], [9.769, 2.465, 10.9], [2.894, 6.414, 9.364], [6.384, 8.167, 10.681], [6.666, 2.338, 14.089], [8.104, 3.951, 8.873], [0.556, 2.949, 8.864], [3.469, 4.04, 6.622], [5.338, 1.543, 14.639], [7.447, 10.14, 6.648], [2.365, 0.589, 14.331], [5.57, 2.512, 11.395], [4.065, 1.953, 11.782], [3.827, 3.82, 9.576], [4.187, -0.072, 17.117], [3.98, 4.497, 8.127], [5.157, 0.792, 7.48], [2.764, 4.929, 10.11], [8.155, 9.747, 11.641], [3.264, 1.194, 10.578], [7.414, 4.981, 6.585], [9.007, 9.235, 10.327], [9.573, 7.74, 10.518], [4.13, 5.421, 20.862], [0.91, 9.025, 19.914], [5.732, 8.11, 19.745], [5.791, 1.569, 21.323], [0.534, 6.573, 19.279], [9.101, 8.161, 13.839], [9.267, 4.228, 20.928], [4.194, 6.701, 19.346], [5.983, 4.357, 20.794], [9.38, 6.756, 21.291], [2.33, 8.472, 24.96], [2.007, 5.373, 16.958], [2.328, 1.787, 23.435], [0.391, 0.253, 20.752], [5.828, 7.036, 23.44], [0.536, 5.266, 20.834], [4.079, 5.633, 22.954], [9.87, 0.678, 18.912], [9.33, 8.468, 24.965], [7.578, 8.155, 23.148], [2.328, 0.411, 24.907], [9.356, 1.586, 21.204], [2.365, 6.769, 21.233], [4.081, -0.878, 24.532], [2.463, 2.88, 19.792], [5.823, 3.013, 19.204], [2.329, 5.662, 24.91], [0.579, 8.155, 23.145], [0.582, 5.634, 22.954], [1.776, 0.898, 19.085], [0.578, 2.905, 23.142], [5.829, 1.788, 23.435], [7.58, -0.879, 24.533], [2.326, 3.22, 24.961], [7.577, 5.635, 22.954], [8.922, 2.321, 17.212], [4.078, 0.384, 22.951], [7.579, 4.371, 24.534], [0.581, 0.383, 22.949], [9.329, 1.787, 23.434], [0.633, 3.535, 19.361], [5.83, 3.216, 24.964], [5.873, -0.938, 21.141], [4.078, 4.371, 24.536], [7.58, 0.383, 22.95], [7.592, 4.257, 16.742], [0.58, 4.371, 24.532], [9.329, 5.658, 24.908], [9.47, 8.09, 19.667], [4.079, 2.906, 23.147], [3.973, 4.051, 19.348], [9.329, 7.037, 23.439], [7.794, 4.165, 18.902], [4.082, 8.158, 23.143], [9.329, 0.407, 24.903], [9.809, 4.835, 16.676], [2.33, 7.038, 23.438], [2.362, 7.699, 19.32], [0.58, -0.878, 24.531], [9.244, -0.974, 21.071], [4.24, 0.319, 20.9], [5.809, 6.82, 21.33], [5.828, 8.465, 24.969], [2.331, 1.383, 21.317], [9.33, 3.218, 24.962], [2.319, 4.232, 21.235], [7.536, 0.208, 20.759], [4.176, 1.53, 19.231], [9.177, 2.708, 19.308], [5.83, 0.406, 24.902], [7.58, 2.906, 23.145], [5.826, 5.657, 24.91], [7.366, 1.648, 19.386], [7.665, 5.446, 20.785], [2.711, 0.846, 17.584], [1.528, 0.03, 16.736], [2.721, 2.459, 17.12], [5.571, 8.251, 17.502], [7.408, 9.327, 19.152], [7.21, 3.534, 15.014], [6.302, 9.613, 13.504], [5.999, 9.865, 11.528], [5.876, 3.509, 17.365], [9.461, 8.66, 17.638], [7.582, 8.11, 17.052], [10.192, 0.082, 15.123], [0.529, 6.758, 14.948], [10.52, 0.69, 12.767], [0.764, 5.216, 15.845], [8.247, 9.963, 13.828], [1.119, 3.972, 14.797], [0.396, 6.626, 12.37], [4.303, -0.032, 14.029], [7.488, 6.267, 16.498], [7.596, 6.933, 19.389], [3.761, 9.185, 19.838], [9.336, 0.32, 16.953], [2.887, 8.145, 17.423], [1.488, 7.038, 9.908]]}, "run_times": ["melt and quench of 2 cells with the learned potential PET-MAD, 64 runs (171 atoms): 4,347 to 7,940 s each on 4 vCPUs (AMD EPYC).", "r²SCAN relaxation, 126 runs (171 atoms): 133 to 1,594 s each on 16 vCPUs (AMD EPYC, Intel Xeon).", "HSE06 single point, 4 runs (171 atoms): 742 to 1,314 s each on 16 vCPUs (AMD EPYC)."]}